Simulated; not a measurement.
{"formula": "Ba2CmRuO6", "space_group": "Fm-3m", "property": "relaxed structure and formation energy", "method": {"name": "r²SCAN", "program": "dft", "known_error": "On compounds of Pa to Cm in our tests, with or without rVV10, it missed over 50 measured formation enthalpies by 0.07 to 0.08 eV per atom and 147 volumes by 2.2% on average."}, "notes": ["DFT took every step of the relaxation. No distortion of lower symmetry was looked for, except any that an order of spins or orbitals brings, so the crystal may be unstable against one.", "The values with spin–orbit coupling rest on a further run, with no atom moved and the spins started along c. All the others leave it out. With Pa to Cm we haven't tested the coupling's effect on the formation energy against measurement, and it can differ much between functionals and between programs.", "The hull is built from a list of measured and predicted phases of these elements, in the same method. Most of those were relaxed by a learned potential and then loosely by DFT, which in a few left the potential's cell as it was.", "In our tests the cohesive energies of 22 transition metals missed by 0.4 eV per atom on average, and a compound carries its elements' errors in proportion.", "In our tests the cohesive energies of Th to Cm missed by up to 1 eV per atom.", "The density takes Cm's mass number as 247.", "Nearly all the compounds of Cm from which the hull is built are copies of like elements' compounds, so a missing competing phase is likelier than usual.", "Curium has no stable isotope, so this crystal is radioactive.", "With spin–orbit coupling a gap in r²SCAN is usually too narrow, so it needn't be nearer the real one than the gap without.", "The magnetic orders were compared without spin–orbit coupling, which is strong on Ru, and can change which is lowest.", "r²SCAN can choose the wrong magnetic order, or give one to a crystal that really has none."], "caution": "Some of these results are doubtful; see the notes after them.", "structure": {"cell": {"a": 8.452}, "sites": [["Ba", "8c", 0.25, 0.25, 0.25], ["Cm", "4a", 0, 0, 0], ["Ru", "4b", 0.5, 0.5, 0.5], ["O", "24e", 0.2682, 0, 0]], "relaxed_in": "r²SCAN", "before_relaxation": {"source": "a guess, made by putting other elements into another crystal's structure, with its cell estimated from like compounds, by learned potentials and a fit to DFT's volumes", "space_group": "Fm-3m", "cell": {"a": 8.423}, "sites": [["Ba", "8c", 0.25, 0.25, 0.25], ["Cm", "4a", 0, 0, 0], ["Ru", "4b", 0.5, 0.5, 0.5], ["O", "24e", 0.2686, 0, 0]]}}, "values": {"formation_energy_eV_per_atom": -2.643, "energy_above_hull_meV_per_atom": 0, "cohesive_energy_eV_per_atom": 5.76, "band_gap_eV": 0.42, "gap_is_direct": false, "least_direct_gap_eV": 0.53, "density_g_per_cm3": 7.91, "volume_Å3_per_atom": 15.09, "magnetic_order": "ferrimagnetic", "kind_of_order_is_decided_in_this_method": true, "net_moment_μB_per_formula_unit": 4.0, "formation_energy_with_spin_orbit_eV_per_atom": -2.646, "band_gap_with_spin_orbit_eV": 0.0, "dimensions_of_bonding": 3, "is_polar": false, "nearest_neighbours_Å": {"Ru–O": 1.96, "Cm–O": 2.27, "Ba–O": 2.99}, "neighbours": {"Ba": "12 O at 2.99 Å [BaO₁₂ cuboctahedron]", "Cm": "6 O at 2.27 Å [CmO₆ octahedron]", "Ru": "6 O at 1.96 Å [RuO₆ octahedron]", "O": "1 Ru at 1.96 Å, 1 Cm at 2.27 Å and 4 Ba at 2.99 Å"}, "shortest_distances_of_other_pairs_Å": {"Ba–Cm": 3.66, "Ba–Ru": 3.66}}, "notes_on_the_results": {"notes": ["Through its 12 O, Ba shares faces with 6 Ba, 4 Cm and 4 Ru, and corners with 12 Ba. Through its 6 O, Cm shares faces with 8 Ba, and corners with 6 Ru. Through its 6 O, Ru shares faces with 8 Ba, and corners with 6 Cm.", "The formation energy is relative to bcc Ba, antiferromagnetic distorted double hcp Cm, hcp Ru and O₂ molecules.", "Another structure of this formula, one built by analogy with a form of Ba₂GdRuO₆, in space group C2/m, lies 1 meV per atom below the crystal, which counts as a tie, and has nearly the same volume.", "The relaxed crystal is itself among the listed phases, one built by analogy with a form of Ba₂YRuO₆.", "The band gap is indirect, from Γ to X. Both edges of the gap belong to the majority spin. The least direct gap within one spin lies at X.", "With spin–orbit coupling any gap is at most 0.05 eV.", "Without a U, the gap in r²SCAN of a compound with moments on an open d shell can be several times too narrow.", "The lowest mixture of other formulas isn't listed, since one of its compounds is held out so that predictions can be checked on it. It counts in the hull as any other does."]}, "run_times": {"relaxation_and_ground_state": ["r²SCAN single point, 10 runs (spin-polarised): from 7 s (10 atoms, 5×5×5 k-mesh, light settings) to 78 s (20 atoms, 64 k-points, light settings) on 4 vCPUs, summing to 5.5 min.", "r²SCAN single point, 3 runs (40 atoms, 32 k-points, spin-polarised, light settings): 20 to 31 s each on 16 vCPUs (Intel Xeon), summing to 81 s.", "r²SCAN relaxation, 2 runs (10 atoms, 5×5×5 k-mesh, spin-polarised): 22 s (4 steps) and 60 s (6 steps) on 4 vCPUs.", "r²SCAN single point with band energies, 3 runs (10 atoms, spin-polarised): from 11 s (5×5×5 k-mesh, bands at 12 k-points) to 19 s (7×7×7 k-mesh, bands at 49 k-points) on 4 vCPUs (AMD EPYC), summing to 45 s.", "r²SCAN+SOC single point with band energies (10 atoms, 5×5×5 k-mesh, bands at 12 k-points): 98 s on 4 vCPUs (Intel Xeon).", "Together these used 58 vCPU-minutes."]}}